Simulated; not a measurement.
{"property": "XPS core-level shifts at a defect", "host": "zinc-blende CdTe", "formula": "CdTe", "space_group": "F-43m", "defect": "Cd on a site of Te", "symbol": "Cd_Te(+2)", "charge": 2, "series": ["Core-level shifts of the host's atoms around native defects in zinc-blende CdTe"], "method": "Every value is calculated by DFT, and not measured, in the plane-wave PAW program VASP 6.6.1. The cell has 216 sites, on a lattice from r²SCAN in our DFT code, with one mean-value k-point, a cutoff of 320 eV and the PAW files Cd and Te_GW. The start is the lowest state of this charge in an earlier search of many sites, shapes and spins, in r²SCAN and HSE06. Its relaxation is in the meta-GGA r²SCAN, as a closed shell. That state's bonds, charges and core levels are used to choose at most three atoms, within 5.5 Å of the defect. On that structure, r²SCAN, the screened hybrid HSE06 and the GGA PBEsol give each one's binding energy as the difference of two total energies (ΔSCF), without and with a whole core hole. Its electron leaves the cell, the valence electrons relax, and the atoms and the other core electrons are held. The hole has no spin, and there is no spin–orbit coupling. Such an energy holds a constant of the PAW file, so only its shift is given, from a reference in the same supercell. Our own code aligns each cell with the perfect one by its far atoms' core levels, and takes out the potential of a charged defect's images, as Kumagai and Oba's point charges (Phys. Rev. B 89, 195205) in the crystal's calculated static permittivity. Bader charges are from critic2, with the smooth valence density summed in the whole density's basins, so they can differ from all-electron ones. The warm-ups start from neutral atoms' density, which in a charged cell draws a harmless warning from VASP's mixer (BRMIX).", "definitions": "A positive shift is to a higher binding energy. It's that between two peaks of one sample, with one Fermi level, in the limit of few defects. A defect that moves the Fermi level also moves all the peaks together, which isn't counted. A charged defect's own potential is counted, with no screening by free carriers or by a nearby defect of the other sign. The initial-state part is from the Kohn–Sham core level in the ground state, and the screening part is the rest, which is negative where the electrons screen the hole better than at the reference. The final state is the one that an SCF with a closed shell reached, and there are no satellites, widths or intensities. Few atoms lie beside a dilute defect, so a shift doesn't show that its peak could be seen. A small v is a vacancy.", "lab_check": "This method missed its lab check, whose mark was a mean miss of 25%. On 36 shifts of a host's atom with one or two known bonds changed, r²SCAN's mean miss was 0.63 eV, or 56% of the measured shifts' mean size (59% in HSE06 and 52% in PBEsol). Of the 34 that were measured at 0.3 eV or more, it gave 33 the right sign and 1 almost no shift, but it gave the smaller shift of Si–H in silicon the wrong sign. All are lines of O, C, Si, Ge or As, so no metal's line was checked, and none was measured at a lone defect in a bulk crystal. They are of the same bond at a surface, at an interface or in a film, where its strain, screening and charge differ. Our shift was too large in 13 of the 14 where our defect was charged (mostly O–H), and too small in 15 of the 22 where it was neutral. On 6 shifts between two forms of a guest, mostly in heavily doped or implanted samples, r²SCAN's mean miss was 2.55 eV (89%), with every sign right. Most of that miss is from two shifts in SiO₂ between forms of opposite charge, which it made about 2.5 times too large.", "known_error": "In our tests in r²SCAN, a cell about twice as large moved 35 shifts at 16 charged defects by a mean 0.02 eV (1.5% of their mean size) and at most 0.08, and 12 shifts at 6 neutral ones by a mean 0.04 eV (6%) and at most 0.15, at a deep defect in silicon. A cutoff of 600 eV with harder PAW files for the light elements moved 20 shifts by a mean 0.01 eV (0.7%). Like atoms' core levels in the perfect cells differ by up to 0.04 eV, and mostly by under 0.01, so a shift of under 0.1 eV means little. Searching 47 defects again, with three times the random moves, found a state that was over 0.1 eV lower at 5 of their 154 stable charges (3%), all in oxides.", "lines": [{"line": "Cd 3d", "atom": "Cd1", "which": "part of the defect itself, on no site of Cd's own or sharing one", "neighbours_in_r²SCAN": "4 Cd at 3.32 to 3.44 Å", "Bader_charge_in_r²SCAN_e": 0.11, "against": "the line of Cd in the perfect crystal", "shift_eV": {"r²SCAN": 1.25, "HSE06": 1.35, "PBEsol": 1.03}, "agreement_between_methods": "The three methods agree on the sign. They span 0.32 eV, or 26% of their mean size.", "parts_in_r²SCAN_eV": {"initial_state": 0.91, "screening": 0.34}, "alignment_and_images_included_in_r²SCAN_eV": 0.35, "reference_sites_in_r²SCAN": [{"neighbours": "4 Te at 2.84 Å", "Bader_charge_e": 0.6}]}, {"line": "Te 3d", "atom": "Te11", "which": "of the Te at and around the defect, the one with the largest initial-state shift, which is on or near a site of its own, 4.7 Å from the nearest part of the defect", "neighbours_in_r²SCAN": "4 Cd at 2.77 to 2.88 Å", "Bader_charge_in_r²SCAN_e": -0.58, "against": "the line of Te in the perfect crystal", "shift_eV": {"r²SCAN": 0.57, "HSE06": 0.58, "PBEsol": 0.53}, "agreement_between_methods": "The three methods agree on the sign. They span 0.05 eV, or 9% of their mean size.", "parts_in_r²SCAN_eV": {"initial_state": 0.6, "screening": -0.03}, "alignment_and_images_included_in_r²SCAN_eV": 0.33, "reference_sites_in_r²SCAN": [{"neighbours": "4 Cd at 2.84 Å", "Bader_charge_e": -0.6}]}], "structure_in_r²SCAN": {"shape": "One Cd lies on a 4-fold site of Te, with 4 Cd at 3.32 to 3.44 Å.", "largest_force_eV_per_Å": 0.03, "triplet_above_the_closed_shell_at_this_structure_and_k_point_eV": 1.61, "nearest_and_most_shifted_atoms": {"columns": "atom, x, y and z (Å from the defect's middle), Bader charge (e), and initial-state shift (eV; Cd 3d and Te 3d) from its own site in the perfect crystal, or for one of the defect's own atoms from its reference", "rows": ["Cd1 0.000 0.000 0.000 +0.11 +0.91", "Cd2 -1.895 1.897 1.956 +0.52 +0.89", "Cd3 -1.895 -1.956 -1.897 +0.52 +0.89", "Cd4 1.957 1.896 -1.898 +0.52 +0.89", "Cd5 1.987 -1.987 1.986 +0.53 +0.90", "Te6 -3.273 3.274 -0.015 -0.58 +0.59", "Te7 -0.014 3.274 -3.274 -0.58 +0.59", "Te8 -3.273 0.015 -3.274 -0.58 +0.59", "Te9 -3.270 -0.078 3.335 -0.58 +0.60", "Te10 -3.270 -3.335 0.078 -0.58 +0.60", "Te11 0.079 3.271 3.335 -0.58 +0.60", "Te12 3.336 3.270 0.077 -0.58 +0.60", "Te13 0.079 -3.336 -3.271 -0.58 +0.60", "Te14 3.337 -0.079 -3.271 -0.58 +0.60", "Te15 -0.015 -3.339 3.338 -0.58 +0.60", "Te16 3.339 0.015 3.338 -0.58 +0.59"]}, "primitive_cell_Å": ["3.2787 -3.2787 0.0000", "-3.2787 0.0000 -3.2787", "3.2787 3.2787 0.0000"], "supercell_matrix": [[-3, -6, -3], [-3, 0, 3], [-3, 0, -3]], "nearest_image_Å": 19.7}, "run_times": ["r²SCAN relaxation in VASP, with core levels and a triplet's single point (216 atoms): 5,575 s on 16 vCPUs (Intel Xeon).", "r²SCAN relaxation of the perfect cell in VASP, with core levels (216 atoms): 1,719 s on 16 vCPUs (AMD EPYC).", "r²SCAN single point in VASP, and its Bader charges in critic2, 2 runs (216 atoms): 1,481 to 2,111 s each on 16 vCPUs (AMD EPYC).", "r²SCAN single points without a core hole and with each, in VASP, from a semilocal warm-up, 3 runs (216 atoms): 1,744 to 5,656 s each on 16 vCPUs (AMD EPYC, Intel Xeon).", "HSE06 single point without a core hole, in VASP, from a semilocal warm-up, 2 runs (216 atoms): 5,432 to 9,226 s each on 16 vCPUs (AMD EPYC, Intel Xeon).", "HSE06 single point with a core hole, in VASP, from a semilocal warm-up, 4 runs (216 atoms): 4,794 to 8,454 s each on 16 vCPUs (AMD EPYC, Intel Xeon).", "PBEsol single points without a core hole and with each, in VASP, from a semilocal warm-up, 3 runs (216 atoms): 1,318 to 2,826 s each on 16 vCPUs (AMD EPYC, Intel Xeon).", "PBEsol single point without a core hole, in VASP, from a semilocal warm-up (216 atoms): 646 s on 16 vCPUs (Intel Xeon)."]}